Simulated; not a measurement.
{"formula": "SiO2", "space_group": "P2_1/c", "property": "relaxed structure and formation energy", "method": {"name": "r²SCAN", "program": "dft", "known_error": "On oxides and halides in our tests, it missed measured formation enthalpies by 0.07 eV per atom and volumes by 1% on average. Its competing phases and elements may have used any of our builds. Put on one zero, their energies agreed within 0.13 meV per atom in nine of ten, but about one magnetic run in fifty ended in another state."}, "notes": ["The hull is built from a list of measured and predicted phases of these elements, in the same method. Most of those were relaxed by a learned potential and then loosely by DFT, which in a few left the potential's cell as it was.", "A label such as Si1 counts that element's sites, in the structure's order.", "The formation energy is relative to diamond Si and O₂ molecules.", "The gap in r²SCAN is typically 20 to 30% too narrow, by our tests."], "values": {"formation_energy_eV_per_atom": -3.014, "energy_above_hull_meV_per_atom": 8, "cohesive_energy_eV_per_atom": 6.46, "band_gap_eV": 6.33, "gap_is_direct": true, "least_direct_gap_eV": 6.33, "density_g_per_cm3": 2.34, "volume_Å3_per_atom": 14.23, "magnetic_order": "none", "dimensions_of_bonding": 3, "is_polar": false, "nearest_neighbours_Å": {"Si–O": 1.61}, "neighbours": {"Si1": "4 O at 1.61 Å [SiO₄ tetrahedron]", "Si2": "4 O at 1.61 Å [SiO₄ tetrahedron]", "O1": "2 Si at 1.61 Å (143° apart)", "O2": "2 Si at 1.61 Å (146° apart)", "O3": "2 Si at 1.61 Å (151° apart)", "O4": "2 Si at 1.61 Å (146° apart)"}, "shortest_distances_of_other_pairs_Å": {"Si–Si": 3.06}, "lowest_mixture_of_other_formulas": [{"formula": "Si6O13", "space_group": "C2/m", "share_of_atoms": 0.745, "formation_energy_eV_per_atom": -2.693, "structure_is_from": "the Materials Project"}, {"formula": "Si5O8", "space_group": "P1", "share_of_atoms": 0.255, "formation_energy_eV_per_atom": -2.453, "structure_is_from": "the Materials Project"}], "energy_above_that_mixture_meV_per_atom": -382}, "measured": ["Measured on SiO2 (phase not stated): band gap 9.0 eV (300 K).", "Measured on SiO2 (α-quartz, P3121): band gap 8.9 eV.", "Measured on SiO2 (quartz, P3121): band gap 9.0 eV (approximate).", "Measured on SiO2 (amorphous): cohesive energy 1851.5 kJ/mol (298 K, enthalpy of atomisation from thermochemical data).", "Measured on SiO2 (phase not stated): cohesive energy 1861.3 kJ/mol (atomization enthalpy from thermochemical formation enthalpies).", "Measured on SiO2 (quartz, P3121): cohesive energy 446 kcal/mol, or 6.45 eV per atom (298 K).", "Measured on SiO2 (amorphous, fused quartz glass): density 2.2 g/cm³ (293 K).", "Measured on SiO2 (amorphous, fused quartz): density 2200 kg/m³ (298 K).", "Measured on SiO2 (phase not stated): density 2.65 g/cm³ (crystalline).", "Measured on SiO2 (phase not stated): formation enthalpy -911 kJ/mol.", "Measured on SiO2 (alpha quartz, P3121): formation enthalpy -910.7 kJ/mol (single crystal, 298.15 K).", "Measured on SiO2 (phase not stated): formation enthalpy -909 kJ/mol (from combustion enthalpy of the element).", "Measured on SiO2 (P42/mnm): optical gap 8.75 eV (single crystal, 290 K, optical absorption threshold).", "Measured on SiO2 (P3221): volume 12.54 Å³/atom (diffraction).", "Measured on SiO2 (P3221): volume 12.58 Å³/atom (298 K, diffraction)."], "structure": {"cell": {"a": 8.524, "b": 4.939, "c": 9.796, "beta": 124.09}, "sites": [["Si", "4e", 0.1241, 0.107, 0.2876], ["Si", "4e", 0.374, 0.2414, 0.6628], ["O", "4e", 0.057, 0.7041, 0.768], ["O", "4e", 0.1988, 0.1602, 0.1708], ["O", "4e", 0.2959, 0.164, 0.4754], ["O", "4e", 0.4723, 0.5197, 0.2796]], "relaxed_in": "r²SCAN", "before_relaxation": {"source": "a calculated one from the Materials Project", "space_group": "P2_1/c", "cell": {"a": 8.523, "b": 4.894, "c": 9.771, "beta": 123.76}, "sites": [["Si", "4e", 0.1243, 0.0921, 0.2901], ["Si", "4e", 0.3733, 0.2359, 0.6649], ["O", "4e", 0.0583, 0.7231, 0.7631], ["O", "4e", 0.201, 0.1619, 0.1761], ["O", "4e", 0.2921, 0.1417, 0.4794], ["O", "4e", 0.4785, 0.5186, 0.2879]]}}, "notes_on_the_results": {"notes": ["DFT reaches this structure both by itself and after a learned potential has taken the relaxation's first steps. No distortion of lower symmetry was looked for, except any that an order of spins or orbitals brings, so the crystal may be unstable against one.", "Through its 4 O, each Si shares corners with 4 Si (Si–O–Si 143 to 151°).", "The crystal lies 8 meV per atom above another structure of this formula, a measured one (COD 9005017) in space group P3_221. That structure has a formation energy of −3.021 eV per atom and 12.6 Å³ per atom, and is listed with 9 atoms in its primitive cell. On its own mesh of k-points, that structure's gap is 6.6 eV in r²SCAN.", "No moments survive from a start with parallel spins.", "The band gap is direct, at Γ."]}, "run_times": {"relaxation_and_ground_state": ["The learned potential PET-MAD, first guess at the structure, which DFT may not use (24 atoms): 12 s on 4 vCPUs (Intel Xeon).", "r²SCAN single point, 3 runs (24 atoms): from 8 s (32 k-points, spin-polarised) to 10 s (120 k-points) on 16 vCPUs (AMD EPYC), summing to 26 s.", "r²SCAN relaxation, 3 runs (24 atoms): from 7 s (16 k-points, 3 steps) to 12 s (32 k-points, 7 steps) on 16 vCPUs (AMD EPYC), summing to 29 s.", "r²SCAN single point with band energies (24 atoms, 32 k-points, bands at 68 k-points): 10 s on 16 vCPUs (AMD EPYC).", "r²SCAN single point with band energies (24 atoms, 32 k-points, bands at 5 k-points): 11 s on 4 vCPUs (AMD EPYC).", "Together these used 19 vCPU-minutes."]}}